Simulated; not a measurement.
{"formula": "Hf2ON2", "space_group": "P1", "property": "effective masses", "method": {"name": "r²SCAN without spin–orbit coupling or phonons, as the bare bands' conductivity masses, averaged over each edge's carriers at 300 K", "program": "The DFT code and BoltzTraP2 26.3.1", "known_error": "In our tests against HSE06 with spin–orbit coupling, r²SCAN's mean masses were 8% off for the electrons of 12 semiconductors and 13% off for the holes of nine, which were mostly too light."}, "notes": ["A carrier's mass is the harmonic mean over directions.", "The distance to the next band is the least at one k-point, among the states within 0.1 eV of the edge.", "Coordinates of k are in the reciprocal axes of the conventional cell.", "The remaining notes are on the crystal's structure and ground state.", "The gap in r²SCAN is typically 20 to 30% too narrow, by our tests."], "caution": "The crystal's structure or ground state is in some doubt; see the notes after the results.", "structure": {"cell": {"a": 5.414, "b": 5.459, "c": 10.171, "alpha": 75.58, "beta": 75.03, "gamma": 60.67}, "sites": [["Hf", "1a", 0, 0, 0], ["Hf", "1a", 0.0895, 0.1369, 0.678], ["Hf", "1a", 0.2599, 0.2512, 0.2506], ["Hf", "1a", 0.3688, 0.3516, 0.9294], ["Hf", "1a", 0.4919, 0.4934, 0.5001], ["Hf", "1a", 0.5839, 0.625, 0.1783], ["Hf", "1a", 0.7346, 0.7636, 0.7492], ["Hf", "1a", 0.8665, 0.8704, 0.427], ["O", "1a", 0.0385, 0.7448, 0.8456], ["O", "1a", 0.4872, 0.8029, 0.5932], ["O", "1a", 0.8531, 0.5584, 0.3395], ["O", "1a", 0.9818, 0.3102, 0.0909], ["N", "1a", 0.0926, 0.51, 0.5846], ["N", "1a", 0.2575, 0.8597, 0.3386], ["N", "1a", 0.2832, 0.6092, 0.0922], ["N", "1a", 0.3384, 0.0523, 0.8407], ["N", "1a", 0.5572, 0.2576, 0.3386], ["N", "1a", 0.5879, 0.0129, 0.0858], ["N", "1a", 0.7455, 0.3574, 0.8334], ["N", "1a", 0.7926, 0.1026, 0.5895]], "relaxed_in": "r²SCAN", "starting_structure": "a calculated one from the Materials Project"}, "values": {"electron_mass_mₑ": 1.2, "electron_masses_by_direction_mₑ": {"at 14° from a": 0.83, "at 13° from the normal to the ac plane": 1.1, "at 8° from c": 2.2}, "electron_density_of_states_mass_mₑ": 1.8, "effective_density_of_conduction_states_at_300_K_per_cm3": 6.2e+19, "conduction_bottom_at": "near k = (0.56, 0.28, 0.31)", "distance_to_the_next_conduction_band_eV": 0.09, "hole_mass_mₑ": 1.5, "hole_masses_by_direction_mₑ": {"at 17° from the normal to the ac plane": 1.3, "at 8° from the normal to the ab plane": 1.4, "at 5° from a": 2.2}, "hole_density_of_states_mass_mₑ": 2.6, "effective_density_of_valence_states_at_300_K_per_cm3": 1e+20, "valence_top_at": "near k = (0.65, 0.32, 0.33)", "distance_to_the_next_valence_band_eV": 0.14}, "ground_state": {"method": "r²SCAN", "program": "dft", "energy_above_hull_meV_per_atom": 71, "magnetic_order": "none"}, "notes_on_the_results": {"notes": ["The remaining notes are on the crystal's structure and ground state.", "The crystal lies 71 meV per atom above another structure of this formula, one from the Materials Project in space group P1 too but with its atoms arranged differently."]}, "run_times": {"this_property": ["r²SCAN single point with band energies, 6 runs (20 atoms, 60 k-points): from 11 s (bands at 2 k-points) to 91 s (bands at 320 k-points) on 16 vCPUs (Intel Xeon), summing to 5.1 min.", "BoltzTraP2, band interpolation and Boltzmann transport (20 atoms, 8 bands, 616 irreducible k-points): 8 s on 4 vCPUs (AMD EPYC).", "Together these used 83 vCPU-minutes."]}}